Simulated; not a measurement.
{"formula": "Ba2CeTaO6", "space_group": "C2/m", "property": "band gap", "method": {"name": "HSE06, without phonons or spin–orbit coupling", "program": "dft", "known_error": "We have no test on such magnets, and in our tests on 44 magnetic insulators of 3d metals HSE06 missed the measured gap by 0.7 eV on average."}, "notes": ["Spin–orbit coupling, which is left out, splits a partly filled f shell, and may change this gap markedly.", "Coordinates of k are in the reciprocal axes of the conventional cell.", "The remaining notes are on the crystal's structure and ground state.", "r²SCAN+U can choose the wrong magnetic order, or give one to a crystal that really has none."], "caution": "The crystal's structure or ground state is in some doubt; see the notes after the results.", "structure": {"cell": {"a": 10.505, "b": 6.074, "c": 6.136, "beta": 125.27}, "sites": [["Ba", "4i", 0.2485, 0, 0.7434], ["Ce", "2a", 0, 0, 0], ["Ta", "2d", 0, 0.5, 0.5], ["O", "4i", 0.2719, 0, 0.2062], ["O", "8j", 0.0356, 0.2683, 0.3088]], "relaxed_in": "r²SCAN+U (U = 1 eV on Ce)", "starting_structure": "a calculated one from the Materials Project"}, "values": {"band_gap_eV": 2.53, "gap_type": "direct", "valence_top_at": "Γ", "conduction_bottom_at": "Γ", "least_direct_gap_eV": 2.53, "band_gap_with_spin_orbit_eV": null, "sizes_of_the_largest_moments_within_atomic_spheres_μB": {"Ce": 0.93}}, "ground_state": {"method": "r²SCAN+U", "program": "dft", "energy_above_hull_meV_per_atom": 0, "band_gap_eV": 1.05, "band_gap_with_spin_orbit_eV": 0.97, "magnetic_order": "ferromagnetic", "kind_of_order_is_decided_in_this_method": false}, "notes_on_the_results": {"notes": ["Both edges belong to the majority spin.", "The valence bands are as high at a point near k = (0, 0.6, 0), to within 0.01 eV.", "HSE06 with spin–orbit coupling isn't set up here for magnets. The change that the coupling makes in r²SCAN+U would leave a gap of 2.45 eV, but what it does to this partly filled shell there needn't hold in HSE06.", "The remaining notes are on the crystal's structure and ground state.", "The magnetic order is undecided, since the lowest states are too close to rank with confidence."]}, "run_times": {"this_property": ["HSE06 single point with band energies (10 atoms, 48 k-points, bands at 7 k-points, spin-polarised): 3.0 min on 16 vCPUs (AMD EPYC)."]}}